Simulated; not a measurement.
{"formula": "Na6MnBr6Cl2", "space_group": "Fm-3m", "property": "electric field gradients and quadrupole couplings", "method": {"name": "r²SCAN+U+rVV10 (U = 1.7 eV on Mn)", "program": "dft", "known_error": "In our tests on 74 crystals, none a known magnet or with a U, 83 quadrupole couplings lay typically 10% from the measured ones, but small ones can be far off, and in four salts with nearly degenerate d orbitals Fe's Mössbauer splittings were mostly 1.6 to 3 times too large."}, "notes": ["The gradients are for atoms at rest. Vzz is the tensor's principal value of largest size. A coupling is the size of eQVzz/h, for the isotope's tabulated quadrupole moment Q (Stone, IAEA, INDC(NDS)-0833, 2021).", "The gradients are those of the magnetic state, whose order, uneven filling of the orbitals or slight distortion can give a site a gradient or an asymmetry that the structure's symmetry forbids. Where it makes a site's atoms differ, the largest is given. An NQR line leaves out the hyperfine field of that order, which would split it.", "The remaining notes are on the crystal's structure and ground state.", "In our tests on five chlorides and bromides, the gap in r²SCAN with a U was up to 1.5 eV too narrow.", "r²SCAN+U+rVV10 can choose the wrong magnetic order, or give one to a crystal that really has none."], "structure": {"cell": {"a": 11.532}, "sites": [["Na", "24d", 0, 0.25, 0.25], ["Mn", "4a", 0, 0, 0], ["Br", "24e", 0.2358, 0, 0], ["Cl", "8c", 0.25, 0.25, 0.25]], "relaxed_in": "r²SCAN+U+rVV10 (U = 1.7 eV on Mn)", "starting_structure": "a calculated one, made by putting other elements into a structure from the Materials Project or the Crystallography Open Database and relaxing it with the learned potential PET-OMat"}, "values": {"sites": {"Na": {"Vzz_1e21_V_per_m2": -0.187, "asymmetry": 0.52, "isotope": "23Na", "quadrupole_coupling_size_MHz": 0.471, "highest_NQR_line_MHz": 0.246}, "Mn": {"Vzz_1e21_V_per_m2": 0.0}, "Br": {"Vzz_1e21_V_per_m2": 6.96, "asymmetry": 0.0, "Vzz_axis": "along ⟨100⟩ (towards a neighbouring Mn)", "isotope": "79Br", "quadrupole_coupling_size_MHz": 51.9, "highest_NQR_line_MHz": 26.0}, "Cl": {"Vzz_1e21_V_per_m2": 0.0}}}, "ground_state": {"method": "r²SCAN+U+rVV10", "program": "dft", "energy_above_hull_meV_per_atom": 9, "magnetic_order": "antiferromagnetic"}, "notes_on_the_results": {"notes": ["Among the atoms of Br, Vzz lies along 3 different directions.", "By Löwdin's projections, Br's p orbital along the axis of Vzz holds 1.87 electrons, and the two across it 1.92 each on average. These counts move charge from anions to cations, so they compare only between sites with like neighbours, and to about 0.03 electron. In our tests an imbalance of under 0.2 electron followed the gradient poorly.", "The remaining notes are on the crystal's structure and ground state.", "The spins lie 8.2 Å or more apart and hardly couple, so they would be paramagnetic at all but the lowest temperatures."]}, "run_times": {"this_property": ["r²SCAN+U+rVV10 single point with electric field gradients (30 atoms, 64 k-points, spin-polarised): 45 s on 16 vCPUs (Intel Xeon).", "r²SCAN+U+rVV10 single point (30 atoms, 64 k-points, spin-polarised): 62 s on 16 vCPUs (Intel Xeon).", "Together these used 29 vCPU-minutes."]}}